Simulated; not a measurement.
{"material": "amorphous Ti₀.₈Ga₀.₂O₁.₆₃N₀.₁₈ on 4H-SiC", "family": "amorphous insulators on GaN and silicon carbide", "design": {"channel": "4H-SiC", "host": "Ti", "guest": "Ga", "share": 0.2, "nitrogen": 0.1}, "what": "one periodic stack of amorphous Ti₀.₈Ga₀.₂O₁.₆₃N₀.₁₈ and 4H-SiC(0001), with two interfaces", "formula": "Ga7Ti28C120H24N7O68Si120", "method": "Quenched from the melt with the learned potential PET-MAD, and partly relaxed in r²SCAN with the channel's inner planes held. The barriers use this stack's line-up, HSE06 edges for the channel, and dielectric-dependent PBE0 edges for the vibrating glass. The channel is two mirrored halves, whose backs are capped with hydrogen and face each other across a gap.", "check_against_measurements": {"summary": "Barriers for holes were compared with 18 photoemission values from three groups, mostly of simple oxides on GaN. A change of insulator within one group's values was 0.63 eV off, against 1.03 eV for predicting no change, but among the metal oxides alone it was hardly better than predicting no change. Barriers for electrons failed the same check (1.6 eV off, no better than no change), and oxynitrides, the interface's own dipole and the other properties are unchecked.", "properties": {"barrier for holes": {"bar": "missed, with an error in a change of 0.63 eV, where 0.5 was allowed and predicting no change gives 1.03", "least_change_taken_as_resolved": "0.65 eV"}}, "failed": {"barrier for electrons": "an error in a change of 1.63 eV, against a bar of 0.50 and 1.60 for predicting no change"}}, "known_limit": "Against 12 measured cases on GaN and SiC, ten of this method's conduction edges were within about 0.8 eV, as often high as low. MgO's was about 3 eV too low, and that of an oxide of Al and Ti 1.5 eV too high. So a change in the barrier for electrons between insulators was no better than predicting none.", "caveats": ["By our own rule, a cell is partly crystallised if its cations' strongest Bragg peak is over half a perfect crystal's. Glassy ones have 0.15 to 0.4 of it, and some lie between.", "The hybrid's gaps of these glasses can miss those of real films by about 2 eV either way. Silica's is 9.9 eV against a measured 8.9 (Afanas'ev and Stesmans, 2000), and MgO's barriers on GaN are 2.3 eV for holes and 0.1 for electrons, against a measured 1.2 and 2.8 (Supardan and colleagues, 2019)."], "quench_ps": 13.8, "partly_crystallised": false, "strongest_bragg_peak_of_the_cations": 0.265, "barriers_ev": {"electrons": -0.536, "holes": 1.701}, "r2scan_gap_at_one_k_point_ev": 1.744, "largest_force_left_ev_angstrom": 0.088, "structure_from_learned_potential": {"lattice_angstrom": [[9.228, 5.328, 0.0], [-9.228, 5.328, 0.0], [0.0, 0.0, 42.778]], "sites_fractional": [["Si", 0.002, 0.5046, 0.6423], ["Si", 0.1654, 0.8351, 0.6418], ["Si", 0.9969, 0.0022, 0.6402], ["Si", 0.1693, 0.3386, 0.6401], ["Si", 0.3383, 0.6711, 0.6414], ["Si", 0.3311, 0.1686, 0.642], ["Si", 0.5028, 0.4999, 0.6414], ["Si", 0.668, 0.8358, 0.6401], ["Si", 0.5019, 0.0003, 0.6408], ["Si", 0.6665, 0.3348, 0.6383], ["Si", 0.8309, 0.6667, 0.6419], ["Si", 0.8333, 0.1711, 0.6418], ["C", 0.1694, 0.67, 0.6269], ["C", 0.3333, 0.0015, 0.6276], ["C", 0.1652, 0.1685, 0.6262], ["C", 0.3374, 0.504, 0.6262], ["C", 0.5014, 0.8351, 0.6258], ["C", 0.4983, 0.3327, 0.6257], ["C", 0.6669, 0.6676, 0.6263], ["C", 0.8325, 0.0038, 0.6258], ["C", 0.6663, 0.1676, 0.6256], ["C", 0.8352, 0.503, 0.6264], ["C", 0.9984, 0.834, 0.6265], ["C", 0.001, 0.3372, 0.627], ["Si", 0.1671, 0.6672, 0.5824], ["Si", 0.3332, 0.0002, 0.5825], ["Si", 0.1663, 0.1669, 0.582], ["Si", 0.3343, 0.501, 0.582], ["Si", 0.5, 0.8334, 0.5818], ["Si", 0.4991, 0.333, 0.5817], ["Si", 0.6667, 0.6666, 0.582], ["Si", 0.8332, 0.0009, 0.5818], ["Si", 0.6665, 0.1665, 0.5817], ["Si", 0.8342, 0.501, 0.582], ["Si", 0.9995, 0.833, 0.5821], ["Si", 0.0, 0.3341, 0.5824], ["C", 0.1667, 0.5, 0.5672], ["C", 0.3333, 0.8333, 0.5672], ["C", 0.1667, 1.0, 0.5672], ["C", 0.3333, 0.3333, 0.5672], ["C", 0.5, 0.6667, 0.5672], ["C", 0.5, 0.1667, 0.5672], ["C", 0.6667, 0.5, 0.5672], ["C", 0.8333, 0.8333, 0.5672], ["C", 0.6667, 1.0, 0.5672], ["C", 0.8333, 0.3333, 0.5672], ["C", 0.0, 0.6667, 0.5672], ["C", 0.0, 0.1667, 0.5672], ["Si", 0.1667, 0.5, 0.5229], ["Si", 0.3333, 0.8333, 0.5229], ["Si", 0.1667, 1.0, 0.5229], ["Si", 0.3333, 0.3333, 0.5229], ["Si", 0.5, 0.6667, 0.5229], ["Si", 0.5, 0.1667, 0.5229], ["Si", 0.6667, 0.5, 0.5229], ["Si", 0.8333, 0.8333, 0.5229], ["Si", 0.6667, 1.0, 0.5229], ["Si", 0.8333, 0.3333, 0.5229], ["Si", 0.0, 0.6667, 0.5229], ["Si", 0.0, 0.1667, 0.5229], ["C", 0.1667, 0.6667, 0.5082], ["C", 0.3333, 0.0, 0.5082], ["C", 0.1667, 0.1667, 0.5082], ["C", 0.3333, 0.5, 0.5082], ["C", 0.5, 0.8333, 0.5082], ["C", 0.5, 0.3333, 0.5082], ["C", 0.6667, 0.6667, 0.5082], ["C", 0.8333, 0.0, 0.5082], ["C", 0.6667, 0.1667, 0.5082], ["C", 0.8333, 0.5, 0.5082], ["C", 0.0, 0.8333, 0.5082], ["C", 0.0, 0.3333, 0.5082], ["Si", 0.1667, 0.6667, 0.464], ["Si", 0.3333, 0.0, 0.464], ["Si", 0.1667, 0.1667, 0.464], ["Si", 0.3333, 0.5, 0.464], ["Si", 0.5, 0.8333, 0.464], ["Si", 0.5, 0.3333, 0.464], ["Si", 0.6667, 0.6667, 0.464], ["Si", 0.8333, 0.0, 0.464], ["Si", 0.6667, 0.1667, 0.464], ["Si", 0.8333, 0.5, 0.464], ["Si", 0.0, 0.8333, 0.464], ["Si", 0.0, 0.3333, 0.464], ["C", 1.0, 0.5, 0.4494], ["C", 0.1667, 0.8333, 0.4494], ["C", 0.0, 0.0, 0.4494], ["C", 0.1667, 0.3333, 0.4494], ["C", 0.3333, 0.6667, 0.4494], ["C", 0.3333, 0.1667, 0.4494], ["C", 0.5, 0.5, 0.4494], ["C", 0.6667, 0.8333, 0.4494], ["C", 0.5, 1.0, 0.4494], ["C", 0.6667, 0.3333, 0.4494], ["C", 0.8333, 0.6667, 0.4494], ["C", 0.8333, 0.1667, 0.4494], ["Si", 1.0, 0.5, 0.4052], ["Si", 0.1667, 0.8333, 0.4052], ["Si", 0.0, 0.0, 0.4052], ["Si", 0.1667, 0.3333, 0.4052], ["Si", 0.3333, 0.6667, 0.4052], ["Si", 0.3333, 0.1667, 0.4052], ["Si", 0.5, 0.5, 0.4052], ["Si", 0.6667, 0.8333, 0.4052], ["Si", 0.5, 1.0, 0.4052], ["Si", 0.6667, 0.3333, 0.4052], ["Si", 0.8333, 0.6667, 0.4052], ["Si", 0.8333, 0.1667, 0.4052], ["C", 0.1667, 0.6667, 0.3904], ["C", 0.3333, 0.0, 0.3904], ["C", 0.1667, 0.1667, 0.3904], ["C", 0.3333, 0.5, 0.3904], ["C", 0.5, 0.8333, 0.3904], ["C", 0.5, 0.3333, 0.3904], ["C", 0.6667, 0.6667, 0.3904], ["C", 0.8333, 0.0, 0.3904], ["C", 0.6667, 0.1667, 0.3904], ["C", 0.8333, 0.5, 0.3904], ["C", 0.0, 0.8333, 0.3904], ["C", 0.0, 0.3333, 0.3904], ["H", 0.1667, 0.6667, 0.3654], ["H", 0.3333, 0.0, 0.3654], ["H", 0.1667, 0.1667, 0.3654], ["H", 0.3333, 0.5, 0.3654], ["H", 0.5, 0.8333, 0.3654], ["H", 0.5, 0.3333, 0.3654], ["H", 0.6667, 0.6667, 0.3654], ["H", 0.8333, 0.0, 0.3654], ["H", 0.6667, 0.1667, 0.3654], ["H", 0.8333, 0.5, 0.3654], ["H", 0.0, 0.8333, 0.3654], ["H", 0.0, 0.3333, 0.3654], ["Si", 0.998, 0.5007, 0.0012], ["Si", 0.163, 0.8325, 0.9989], ["Si", 0.9985, 0.0041, 0.0023], ["Si", 0.1649, 0.3372, 0.0007], ["Si", 0.3286, 0.6685, 0.0002], ["Si", 0.3278, 0.1677, 0.9982], ["Si", 0.496, 0.4988, 0.0004], ["Si", 0.6651, 0.832, 0.0002], ["Si", 0.5014, 0.0009, 0.9995], ["Si", 0.6643, 0.3298, 0.9997], ["Si", 0.8299, 0.6657, 0.9992], ["Si", 0.831, 0.1651, 0.0011], ["C", 0.1627, 0.6676, 0.0155], ["C", 0.3316, 0.0008, 0.0128], ["C", 0.1657, 0.1701, 0.0155], ["C", 0.3315, 0.5025, 0.0151], ["C", 0.4982, 0.8331, 0.0144], ["C", 0.4976, 0.3314, 0.0139], ["C", 0.6641, 0.6648, 0.0145], ["C", 0.8303, 0.9997, 0.0158], ["C", 0.666, 0.1662, 0.0155], ["C", 0.83, 0.4992, 0.0142], ["C", 0.9974, 0.8339, 0.0142], ["C", 0.997, 0.333, 0.0151], ["Si", 0.1661, 0.6671, 0.059], ["Si", 0.3331, 0.0003, 0.0579], ["Si", 0.1671, 0.1676, 0.0591], ["Si", 0.3331, 0.5006, 0.0589], ["Si", 0.4996, 0.8333, 0.0586], ["Si", 0.4995, 0.3326, 0.0583], ["Si", 0.6662, 0.6662, 0.0586], ["Si", 0.8326, 1.0, 0.0594], ["Si", 0.6665, 0.1666, 0.0591], ["Si", 0.8325, 0.4999, 0.0586], ["Si", 0.9996, 0.833, 0.0586], ["Si", 0.9995, 0.3332, 0.0591], ["C", 0.1667, 0.5, 0.0734], ["C", 0.3333, 0.8333, 0.0734], ["C", 0.1667, 1.0, 0.0734], ["C", 0.3333, 0.3333, 0.0734], ["C", 0.5, 0.6667, 0.0734], ["C", 0.5, 0.1667, 0.0734], ["C", 0.6667, 0.5, 0.0734], ["C", 0.8333, 0.8333, 0.0734], ["C", 0.6667, 1.0, 0.0734], ["C", 0.8333, 0.3333, 0.0734], ["C", 0.0, 0.6667, 0.0734], ["C", 0.0, 0.1667, 0.0734], ["Si", 0.1667, 0.5, 0.1177], ["Si", 0.3333, 0.8333, 0.1177], ["Si", 0.1667, 1.0, 0.1177], ["Si", 0.3333, 0.3333, 0.1177], ["Si", 0.5, 0.6667, 0.1177], ["Si", 0.5, 0.1667, 0.1177], ["Si", 0.6667, 0.5, 0.1177], ["Si", 0.8333, 0.8333, 0.1177], ["Si", 0.6667, 1.0, 0.1177], ["Si", 0.8333, 0.3333, 0.1177], ["Si", 0.0, 0.6667, 0.1177], ["Si", 0.0, 0.1667, 0.1177], ["C", 0.1667, 0.6667, 0.1325], ["C", 0.3333, 0.0, 0.1325], ["C", 0.1667, 0.1667, 0.1325], ["C", 0.3333, 0.5, 0.1325], ["C", 0.5, 0.8333, 0.1325], ["C", 0.5, 0.3333, 0.1325], ["C", 0.6667, 0.6667, 0.1325], ["C", 0.8333, 0.0, 0.1325], ["C", 0.6667, 0.1667, 0.1325], ["C", 0.8333, 0.5, 0.1325], ["C", 0.0, 0.8333, 0.1325], ["C", 0.0, 0.3333, 0.1325], ["Si", 0.1667, 0.6667, 0.1766], ["Si", 0.3333, 0.0, 0.1766], ["Si", 0.1667, 0.1667, 0.1766], ["Si", 0.3333, 0.5, 0.1766], ["Si", 0.5, 0.8333, 0.1766], ["Si", 0.5, 0.3333, 0.1766], ["Si", 0.6667, 0.6667, 0.1766], ["Si", 0.8333, 0.0, 0.1766], ["Si", 0.6667, 0.1667, 0.1766], ["Si", 0.8333, 0.5, 0.1766], ["Si", 0.0, 0.8333, 0.1766], ["Si", 0.0, 0.3333, 0.1766], ["C", 1.0, 0.5, 0.1912], ["C", 0.1667, 0.8333, 0.1912], ["C", 0.0, 0.0, 0.1912], ["C", 0.1667, 0.3333, 0.1912], ["C", 0.3333, 0.6667, 0.1912], ["C", 0.3333, 0.1667, 0.1912], ["C", 0.5, 0.5, 0.1912], ["C", 0.6667, 0.8333, 0.1912], ["C", 0.5, 1.0, 0.1912], ["C", 0.6667, 0.3333, 0.1912], ["C", 0.8333, 0.6667, 0.1912], ["C", 0.8333, 0.1667, 0.1912], ["Si", 1.0, 0.5, 0.2354], ["Si", 0.1667, 0.8333, 0.2354], ["Si", 0.0, 0.0, 0.2354], ["Si", 0.1667, 0.3333, 0.2354], ["Si", 0.3333, 0.6667, 0.2354], ["Si", 0.3333, 0.1667, 0.2354], ["Si", 0.5, 0.5, 0.2354], ["Si", 0.6667, 0.8333, 0.2354], ["Si", 0.5, 1.0, 0.2354], ["Si", 0.6667, 0.3333, 0.2354], ["Si", 0.8333, 0.6667, 0.2354], ["Si", 0.8333, 0.1667, 0.2354], ["C", 0.1667, 0.6667, 0.2502], ["C", 0.3333, 0.0, 0.2502], ["C", 0.1667, 0.1667, 0.2502], ["C", 0.3333, 0.5, 0.2502], ["C", 0.5, 0.8333, 0.2502], ["C", 0.5, 0.3333, 0.2502], ["C", 0.6667, 0.6667, 0.2502], ["C", 0.8333, 0.0, 0.2502], ["C", 0.6667, 0.1667, 0.2502], ["C", 0.8333, 0.5, 0.2502], ["C", 0.0, 0.8333, 0.2502], ["C", 0.0, 0.3333, 0.2502], ["H", 0.1667, 0.6667, 0.2752], ["H", 0.3333, 0.0, 0.2752], ["H", 0.1667, 0.1667, 0.2752], ["H", 0.3333, 0.5, 0.2752], ["H", 0.5, 0.8333, 0.2752], ["H", 0.5, 0.3333, 0.2752], ["H", 0.6667, 0.6667, 0.2752], ["H", 0.8333, 0.0, 0.2752], ["H", 0.6667, 0.1667, 0.2752], ["H", 0.8333, 0.5, 0.2752], ["H", 0.0, 0.8333, 0.2752], ["H", 0.0, 0.3333, 0.2752], ["O", 0.8272, 0.5619, 0.738], ["N", 0.1274, 0.5072, 0.9104], ["Ti", 0.9512, 0.9199, 0.8156], ["Ti", 0.4943, 0.4088, 0.7796], ["O", 0.6793, 0.4751, 0.8012], ["Ti", 0.0659, 0.7349, 0.8605], ["O", 0.3124, 0.7732, 0.9024], ["Ti", 0.2913, 0.0424, 0.8112], ["O", 0.8355, 0.297, 0.9104], ["O", 0.8779, 0.3897, 0.7875], ["O", 0.5493, 0.8209, 0.7998], ["Ti", 0.5438, 0.8512, 0.7121], ["O", 0.7066, 0.8238, 0.734], ["O", 0.0083, 0.8608, 0.7252], ["O", 0.248, 0.5918, 0.7951], ["O", 0.0048, 0.5006, 0.9626], ["O", 0.98, 0.993, 0.6786], ["N", 0.3115, 0.1744, 0.6819], ["O", 0.4297, 0.7232, 0.849], ["Ti", 0.0462, 0.4832, 0.8134], ["O", 0.3344, 0.01, 0.7338], ["O", 0.8902, 0.6243, 0.845], ["O", 0.2379, 0.4313, 0.8476], ["O", 0.3511, 0.681, 0.6803], ["O", 0.1426, 0.6247, 0.8505], ["Ga", 0.6705, 0.1702, 0.6999], ["O", 0.5187, 0.524, 0.8427], ["Ti", 0.0048, 0.6724, 0.7071], ["Ti", 0.5247, 0.9656, 0.8169], ["Ti", 0.1404, 0.0507, 0.9295], ["O", 0.9938, 0.1052, 0.8499], ["O", 0.7122, 0.5895, 0.8924], ["N", 0.0168, 0.5293, 0.6826], ["Ga", 0.1857, 0.5453, 0.7033], ["O", 0.1363, 0.6586, 0.7346], ["O", 0.3108, 0.3716, 0.7922], ["O", 0.4168, 0.0409, 0.8439], ["Ti", 0.8506, 0.1833, 0.7815], ["Ti", 0.8126, 0.9953, 0.8644], ["O", 0.9963, 0.0185, 0.9643], ["O", 0.234, 0.4465, 0.7332], ["O", 0.1536, 0.8223, 0.9607], ["Ti", 0.4037, 0.1397, 0.8801], ["O", 0.7972, 0.8349, 0.8465], ["Ti", 0.4942, 0.1022, 0.7555], ["Ga", 0.8272, 0.9696, 0.9401], ["O", 0.8585, 0.7668, 0.7887], ["N", 0.5102, 0.4785, 0.6816], ["Ti", 0.6605, 0.1666, 0.9369], ["O", 0.6934, 0.068, 0.8493], ["Ti", 0.3769, 0.4026, 0.8697], ["Ti", 0.1849, 0.6874, 0.9343], ["Ti", 0.6955, 0.5262, 0.8511], ["O", 0.1884, 0.3614, 0.6785], ["Ti", 0.8558, 0.5627, 0.7801], ["Ti", 0.8468, 0.8392, 0.7034], ["Ti", 0.7579, 0.2569, 0.8689], ["O", 0.8321, 0.1615, 0.9619], ["Ti", 0.1459, 0.2906, 0.7577], ["N", 0.349, 0.9193, 0.7913], ["Ga", 0.2659, 0.7427, 0.7674], ["O", 0.5178, 0.9975, 0.6793], ["O", 0.0448, 0.2966, 0.7999], ["O", 0.3092, 0.2151, 0.8486], ["O", 0.1526, 0.8371, 0.6806], ["O", 0.0434, 0.6465, 0.7949], ["O", 0.8259, 0.6578, 0.961], ["O", 0.3102, 0.6764, 0.9627], ["O", 0.7715, 0.0204, 0.9049], ["O", 0.5266, 0.0172, 0.9617], ["O", 0.4311, 0.3128, 0.9018], ["Ga", 0.1581, 0.2405, 0.8261], ["O", 0.6734, 0.8361, 0.6785], ["O", 0.6693, 0.3342, 0.6771], ["O", 0.3691, 0.5148, 0.9016], ["O", 0.4334, 0.2019, 0.7866], ["O", 0.1468, 0.2067, 0.914], ["O", 0.6243, 0.2657, 0.732], ["O", 0.4949, 0.4108, 0.7375], ["O", 0.548, 0.6092, 0.7841], ["O", 0.8384, 0.0039, 0.7934], ["O", 0.6659, 0.3105, 0.9614], ["O", 0.1646, 0.3528, 0.9624], ["O", 0.6162, 0.0251, 0.7331], ["Ti", 0.0138, 0.3667, 0.9347], ["Ti", 0.858, 0.6957, 0.9192], ["N", 0.8196, 0.6599, 0.6835], ["O", 0.2465, 0.0094, 0.8999], ["O", 0.6462, 0.3406, 0.8588], ["O", 0.6422, 0.1117, 0.7906], ["O", 0.0213, 0.6979, 0.904], ["Ti", 0.2878, 0.6184, 0.8793], ["Ga", 0.6995, 0.8058, 0.7769], ["Ga", 0.1918, 0.0128, 0.7087], ["O", 0.4748, 0.4823, 0.9626], ["O", 0.8254, 0.1786, 0.6797], ["O", 0.1303, 0.0816, 0.7988], ["O", 0.9279, 0.8896, 0.9149], ["N", 0.2977, 0.1756, 0.9587], ["Ti", 0.4159, 0.6115, 0.8139], ["O", 0.5609, 0.1386, 0.9007], ["O", 0.6775, 0.835, 0.9626], ["O", 0.1087, 0.8968, 0.8362], ["Ti", 0.651, 0.4611, 0.7061], ["Ti", 0.3281, 0.3378, 0.7027], ["Ti", 0.3335, 0.3487, 0.9367], ["O", 0.1983, 0.1842, 0.7349], ["O", 0.9456, 0.213, 0.7463], ["O", 0.4143, 0.7539, 0.7402], ["O", 0.9162, 0.3618, 0.8475]]}, "structure_after_r2scan": {"lattice_angstrom": [[9.228, 5.328, 0.0], [-9.228, 5.328, 0.0], [0.0, 0.0, 42.778]], "sites_fractional": [["Si", 0.0028, 0.5009, 0.6417], ["Si", 0.1664, 0.8317, 0.6413], ["Si", 0.9964, 0.9982, 0.64], ["Si", 0.1699, 0.3348, 0.6397], ["Si", 0.3388, 0.668, 0.6411], ["Si", 0.3311, 0.1641, 0.6415], ["Si", 0.5031, 0.4966, 0.641], ["Si", 0.6686, 0.8328, 0.6401], ["Si", 0.5025, 0.9976, 0.6408], ["Si", 0.6665, 0.3308, 0.6385], ["Si", 0.8316, 0.663, 0.6415], ["Si", 0.8336, 0.1679, 0.6415], ["C", 0.1702, 0.6673, 0.6266], ["C", 0.3339, 0.9982, 0.6272], ["C", 0.165, 0.165, 0.6261], ["C", 0.3376, 0.5011, 0.626], ["C", 0.5021, 0.8323, 0.6259], ["C", 0.4989, 0.3296, 0.6256], ["C", 0.6675, 0.6651, 0.6262], ["C", 0.8327, 0.001, 0.6258], ["C", 0.6668, 0.1652, 0.6254], ["C", 0.8348, 0.4992, 0.6263], ["C", 0.9991, 0.831, 0.6264], ["C", 0.0017, 0.3338, 0.6267], ["Si", 0.1674, 0.6668, 0.5822], ["Si", 0.3334, 0.9997, 0.5824], ["Si", 0.1661, 0.1662, 0.5819], ["Si", 0.3345, 0.5006, 0.5819], ["Si", 0.5001, 0.8329, 0.5818], ["Si", 0.4992, 0.3323, 0.5817], ["Si", 0.6667, 0.6661, 0.582], ["Si", 0.8331, 0.0004, 0.5818], ["Si", 0.6665, 0.1661, 0.5816], ["Si", 0.834, 0.5003, 0.5819], ["Si", 0.9994, 0.8324, 0.5821], ["Si", 0.0001, 0.3334, 0.5822], ["C", 0.1667, 0.5, 0.5672], ["C", 0.3333, 0.8333, 0.5672], ["C", 0.1667, 1.0, 0.5672], ["C", 0.3333, 0.3333, 0.5672], ["C", 0.5, 0.6667, 0.5672], ["C", 0.5, 0.1667, 0.5672], ["C", 0.6667, 0.5, 0.5672], ["C", 0.8333, 0.8333, 0.5672], ["C", 0.6667, 1.0, 0.5672], ["C", 0.8333, 0.3333, 0.5672], ["C", 0.0, 0.6667, 0.5672], ["C", 0.0, 0.1667, 0.5672], ["Si", 0.1667, 0.5, 0.5229], ["Si", 0.3333, 0.8333, 0.5229], ["Si", 0.1667, 1.0, 0.5229], ["Si", 0.3333, 0.3333, 0.5229], ["Si", 0.5, 0.6667, 0.5229], ["Si", 0.5, 0.1667, 0.5229], ["Si", 0.6667, 0.5, 0.5229], ["Si", 0.8333, 0.8333, 0.5229], ["Si", 0.6667, 1.0, 0.5229], ["Si", 0.8333, 0.3333, 0.5229], ["Si", 0.0, 0.6667, 0.5229], ["Si", 0.0, 0.1667, 0.5229], ["C", 0.1667, 0.6667, 0.5082], ["C", 0.3333, 0.0, 0.5082], ["C", 0.1667, 0.1667, 0.5082], ["C", 0.3333, 0.5, 0.5082], ["C", 0.5, 0.8333, 0.5082], ["C", 0.5, 0.3333, 0.5082], ["C", 0.6667, 0.6667, 0.5082], ["C", 0.8333, 0.0, 0.5082], ["C", 0.6667, 0.1667, 0.5082], ["C", 0.8333, 0.5, 0.5082], ["C", 0.0, 0.8333, 0.5082], ["C", 0.0, 0.3333, 0.5082], ["Si", 0.1667, 0.6667, 0.464], ["Si", 0.3333, 0.0, 0.464], ["Si", 0.1667, 0.1667, 0.464], ["Si", 0.3333, 0.5, 0.464], ["Si", 0.5, 0.8333, 0.464], ["Si", 0.5, 0.3333, 0.464], ["Si", 0.6667, 0.6667, 0.464], ["Si", 0.8333, 0.0, 0.464], ["Si", 0.6667, 0.1667, 0.464], ["Si", 0.8333, 0.5, 0.464], ["Si", 0.0, 0.8333, 0.464], ["Si", 0.0, 0.3333, 0.464], ["C", 1.0, 0.5, 0.4494], ["C", 0.1667, 0.8333, 0.4494], ["C", 0.0, 0.0, 0.4494], ["C", 0.1667, 0.3333, 0.4494], ["C", 0.3333, 0.6667, 0.4494], ["C", 0.3333, 0.1667, 0.4494], ["C", 0.5, 0.5, 0.4494], ["C", 0.6667, 0.8333, 0.4494], ["C", 0.5, 1.0, 0.4494], ["C", 0.6667, 0.3333, 0.4494], ["C", 0.8333, 0.6667, 0.4494], ["C", 0.8333, 0.1667, 0.4494], ["Si", 1.0, 0.5, 0.4052], ["Si", 0.1667, 0.8333, 0.4052], ["Si", 0.0, 0.0, 0.4052], ["Si", 0.1667, 0.3333, 0.4052], ["Si", 0.3333, 0.6667, 0.4052], ["Si", 0.3333, 0.1667, 0.4052], ["Si", 0.5, 0.5, 0.4052], ["Si", 0.6667, 0.8333, 0.4052], ["Si", 0.5, 1.0, 0.4052], ["Si", 0.6667, 0.3333, 0.4052], ["Si", 0.8333, 0.6667, 0.4052], ["Si", 0.8333, 0.1667, 0.4052], ["C", 0.1667, 0.6667, 0.3904], ["C", 0.3333, 0.0, 0.3904], ["C", 0.1667, 0.1667, 0.3904], ["C", 0.3333, 0.5, 0.3904], ["C", 0.5, 0.8333, 0.3904], ["C", 0.5, 0.3333, 0.3904], ["C", 0.6667, 0.6667, 0.3904], ["C", 0.8333, 0.0, 0.3904], ["C", 0.6667, 0.1667, 0.3904], ["C", 0.8333, 0.5, 0.3904], ["C", 0.0, 0.8333, 0.3904], ["C", 0.0, 0.3333, 0.3904], ["H", 0.1667, 0.6667, 0.3654], ["H", 0.3333, 0.0, 0.3654], ["H", 0.1667, 0.1667, 0.3654], ["H", 0.3333, 0.5, 0.3654], ["H", 0.5, 0.8333, 0.3654], ["H", 0.5, 0.3333, 0.3654], ["H", 0.6667, 0.6667, 0.3654], ["H", 0.8333, 0.0, 0.3654], ["H", 0.6667, 0.1667, 0.3654], ["H", 0.8333, 0.5, 0.3654], ["H", 0.0, 0.8333, 0.3654], ["H", 0.0, 0.3333, 0.3654], ["Si", 0.0001, 0.5028, 0.0014], ["Si", 0.1655, 0.8337, 0.9987], ["Si", 0.999, 0.0006, 0.0007], ["Si", 0.1659, 0.3352, 0.9998], ["Si", 0.3306, 0.6689, 0.0001], ["Si", 0.3319, 0.167, 0.9999], ["Si", 0.4961, 0.4978, 0.9999], ["Si", 0.6665, 0.8343, 0.9988], ["Si", 0.502, 0.0013, 0.0002], ["Si", 0.6647, 0.3317, 0.0006], ["Si", 0.8307, 0.6655, 0.9981], ["Si", 0.8319, 0.1657, 0.0015], ["C", 0.1651, 0.6689, 0.0152], ["C", 0.3329, 0.9998, 0.0137], ["C", 0.1653, 0.1678, 0.0147], ["C", 0.3317, 0.5016, 0.0144], ["C", 0.4999, 0.8334, 0.0141], ["C", 0.4991, 0.3329, 0.0147], ["C", 0.6648, 0.6659, 0.0132], ["C", 0.8328, 0.9999, 0.0149], ["C", 0.6671, 0.1673, 0.0157], ["C", 0.8317, 0.5006, 0.014], ["C", 0.9982, 0.8327, 0.0136], ["C", 0.9991, 0.3342, 0.0146], ["Si", 0.1664, 0.6674, 0.059], ["Si", 0.3331, 0.9997, 0.0584], ["Si", 0.1664, 0.167, 0.0588], ["Si", 0.333, 0.5003, 0.0586], ["Si", 0.5001, 0.8331, 0.0585], ["Si", 0.4997, 0.333, 0.0588], ["Si", 0.6663, 0.6664, 0.0581], ["Si", 0.8331, 0.9997, 0.059], ["Si", 0.6667, 0.1667, 0.0593], ["Si", 0.8329, 0.5003, 0.0586], ["Si", 0.9996, 0.8328, 0.0583], ["Si", 1.0, 0.3334, 0.059], ["C", 0.1667, 0.5, 0.0734], ["C", 0.3333, 0.8333, 0.0734], ["C", 0.1667, 1.0, 0.0734], ["C", 0.3333, 0.3333, 0.0734], ["C", 0.5, 0.6667, 0.0734], ["C", 0.5, 0.1667, 0.0734], ["C", 0.6667, 0.5, 0.0734], ["C", 0.8333, 0.8333, 0.0734], ["C", 0.6667, 1.0, 0.0734], ["C", 0.8333, 0.3333, 0.0734], ["C", 0.0, 0.6667, 0.0734], ["C", 0.0, 0.1667, 0.0734], ["Si", 0.1667, 0.5, 0.1177], ["Si", 0.3333, 0.8333, 0.1177], ["Si", 0.1667, 1.0, 0.1177], ["Si", 0.3333, 0.3333, 0.1177], ["Si", 0.5, 0.6667, 0.1177], ["Si", 0.5, 0.1667, 0.1177], ["Si", 0.6667, 0.5, 0.1177], ["Si", 0.8333, 0.8333, 0.1177], ["Si", 0.6667, 1.0, 0.1177], ["Si", 0.8333, 0.3333, 0.1177], ["Si", 0.0, 0.6667, 0.1177], ["Si", 0.0, 0.1667, 0.1177], ["C", 0.1667, 0.6667, 0.1325], ["C", 0.3333, 0.0, 0.1325], ["C", 0.1667, 0.1667, 0.1325], ["C", 0.3333, 0.5, 0.1325], ["C", 0.5, 0.8333, 0.1325], ["C", 0.5, 0.3333, 0.1325], ["C", 0.6667, 0.6667, 0.1325], ["C", 0.8333, 0.0, 0.1325], ["C", 0.6667, 0.1667, 0.1325], ["C", 0.8333, 0.5, 0.1325], ["C", 0.0, 0.8333, 0.1325], ["C", 0.0, 0.3333, 0.1325], ["Si", 0.1667, 0.6667, 0.1766], ["Si", 0.3333, 0.0, 0.1766], ["Si", 0.1667, 0.1667, 0.1766], ["Si", 0.3333, 0.5, 0.1766], ["Si", 0.5, 0.8333, 0.1766], ["Si", 0.5, 0.3333, 0.1766], ["Si", 0.6667, 0.6667, 0.1766], ["Si", 0.8333, 0.0, 0.1766], ["Si", 0.6667, 0.1667, 0.1766], ["Si", 0.8333, 0.5, 0.1766], ["Si", 0.0, 0.8333, 0.1766], ["Si", 0.0, 0.3333, 0.1766], ["C", 1.0, 0.5, 0.1912], ["C", 0.1667, 0.8333, 0.1912], ["C", 0.0, 0.0, 0.1912], ["C", 0.1667, 0.3333, 0.1912], ["C", 0.3333, 0.6667, 0.1912], ["C", 0.3333, 0.1667, 0.1912], ["C", 0.5, 0.5, 0.1912], ["C", 0.6667, 0.8333, 0.1912], ["C", 0.5, 1.0, 0.1912], ["C", 0.6667, 0.3333, 0.1912], ["C", 0.8333, 0.6667, 0.1912], ["C", 0.8333, 0.1667, 0.1912], ["Si", 1.0, 0.5, 0.2354], ["Si", 0.1667, 0.8333, 0.2354], ["Si", 0.0, 0.0, 0.2354], ["Si", 0.1667, 0.3333, 0.2354], ["Si", 0.3333, 0.6667, 0.2354], ["Si", 0.3333, 0.1667, 0.2354], ["Si", 0.5, 0.5, 0.2354], ["Si", 0.6667, 0.8333, 0.2354], ["Si", 0.5, 1.0, 0.2354], ["Si", 0.6667, 0.3333, 0.2354], ["Si", 0.8333, 0.6667, 0.2354], ["Si", 0.8333, 0.1667, 0.2354], ["C", 0.1667, 0.6667, 0.2502], ["C", 0.3333, 0.0, 0.2502], ["C", 0.1667, 0.1667, 0.2502], ["C", 0.3333, 0.5, 0.2502], ["C", 0.5, 0.8333, 0.2502], ["C", 0.5, 0.3333, 0.2502], ["C", 0.6667, 0.6667, 0.2502], ["C", 0.8333, 0.0, 0.2502], ["C", 0.6667, 0.1667, 0.2502], ["C", 0.8333, 0.5, 0.2502], ["C", 0.0, 0.8333, 0.2502], ["C", 0.0, 0.3333, 0.2502], ["H", 0.1667, 0.6667, 0.2752], ["H", 0.3333, 0.0, 0.2752], ["H", 0.1667, 0.1667, 0.2752], ["H", 0.3333, 0.5, 0.2752], ["H", 0.5, 0.8333, 0.2752], ["H", 0.5, 0.3333, 0.2752], ["H", 0.6667, 0.6667, 0.2752], ["H", 0.8333, 0.0, 0.2752], ["H", 0.6667, 0.1667, 0.2752], ["H", 0.8333, 0.5, 0.2752], ["H", 0.0, 0.8333, 0.2752], ["H", 0.0, 0.3333, 0.2752], ["O", 0.8374, 0.5458, 0.7385], ["N", 0.1297, 0.501, 0.9109], ["Ti", 0.9608, 0.8981, 0.814], ["Ti", 0.5029, 0.3771, 0.7787], ["O", 0.6865, 0.4412, 0.8], ["Ti", 0.0613, 0.6999, 0.8596], ["O", 0.321, 0.7584, 0.9017], ["Ti", 0.3039, 0.0099, 0.8125], ["O", 0.8356, 0.3099, 0.9132], ["O", 0.8902, 0.3613, 0.7904], ["O", 0.5581, 0.7909, 0.801], ["Ti", 0.5404, 0.8256, 0.7129], ["O", 0.7044, 0.7941, 0.7341], ["O", 0.0143, 0.8519, 0.7247], ["O", 0.2546, 0.5568, 0.7956], ["O", 0.0111, 0.509, 0.9625], ["O", 0.978, 0.9839, 0.6783], ["N", 0.3128, 0.1663, 0.6816], ["O", 0.4355, 0.6852, 0.8498], ["Ti", 0.0525, 0.4482, 0.8159], ["O", 0.3407, 0.9943, 0.7331], ["O", 0.8962, 0.5744, 0.8403], ["O", 0.2468, 0.3997, 0.8467], ["O", 0.3523, 0.673, 0.6802], ["O", 0.1525, 0.6003, 0.8505], ["Ga", 0.6709, 0.1545, 0.7006], ["O", 0.5287, 0.4853, 0.8421], ["Ti", 0.0111, 0.6633, 0.7075], ["Ti", 0.5422, 0.9388, 0.8188], ["Ti", 0.171, 0.0358, 0.9342], ["O", 0.0077, 0.0688, 0.8478], ["O", 0.7244, 0.5509, 0.89], ["N", 0.0191, 0.5229, 0.6818], ["Ga", 0.1863, 0.5335, 0.7027], ["O", 0.1442, 0.6483, 0.7336], ["O", 0.3203, 0.3441, 0.7916], ["O", 0.4298, 0.0123, 0.8448], ["Ti", 0.8599, 0.1608, 0.7828], ["Ti", 0.8399, 0.9616, 0.8674], ["O", 0.9973, 0.0007, 0.9614], ["O", 0.2357, 0.4324, 0.7326], ["O", 0.1628, 0.8327, 0.9599], ["Ti", 0.4208, 0.1176, 0.8809], ["O", 0.8137, 0.8051, 0.8449], ["Ti", 0.4977, 0.0724, 0.7558], ["Ga", 0.8323, 0.9743, 0.9381], ["O", 0.8678, 0.736, 0.7874], ["N", 0.5117, 0.4735, 0.6814], ["Ti", 0.6634, 0.1738, 0.9399], ["O", 0.7065, 0.0206, 0.8504], ["Ti", 0.3859, 0.3745, 0.8697], ["Ti", 0.1913, 0.6859, 0.9338], ["Ti", 0.7011, 0.4717, 0.8488], ["O", 0.1927, 0.3556, 0.6781], ["Ti", 0.8699, 0.5508, 0.7806], ["Ti", 0.8506, 0.8303, 0.7035], ["Ti", 0.7768, 0.2104, 0.8737], ["O", 0.8314, 0.1647, 0.9621], ["Ti", 0.1529, 0.2785, 0.7578], ["N", 0.3606, 0.8932, 0.7911], ["Ga", 0.2604, 0.7093, 0.7697], ["O", 0.5186, 0.9939, 0.6789], ["O", 0.0544, 0.2659, 0.8008], ["O", 0.3225, 0.1884, 0.8493], ["O", 0.1559, 0.8301, 0.68], ["O", 0.0613, 0.6194, 0.7927], ["O", 0.8287, 0.6592, 0.9596], ["O", 0.3142, 0.6764, 0.9623], ["O", 0.8289, 0.0727, 0.9028], ["O", 0.5248, 0.019, 0.9623], ["O", 0.4461, 0.2949, 0.902], ["Ga", 0.1766, 0.2131, 0.8252], ["O", 0.6761, 0.8291, 0.6786], ["O", 0.6689, 0.3285, 0.6776], ["O", 0.3681, 0.4858, 0.9017], ["O", 0.4426, 0.1739, 0.787], ["O", 0.1676, 0.1798, 0.914], ["O", 0.6279, 0.2411, 0.7337], ["O", 0.5004, 0.3928, 0.7365], ["O", 0.5561, 0.5795, 0.7843], ["O", 0.8519, 0.9735, 0.7914], ["O", 0.6633, 0.3184, 0.9621], ["O", 0.1628, 0.3403, 0.9609], ["O", 0.6178, 0.9999, 0.7325], ["Ti", 0.0099, 0.3671, 0.9365], ["Ti", 0.8475, 0.68, 0.9169], ["N", 0.8218, 0.6525, 0.6834], ["O", 0.267, 0.9936, 0.902], ["O", 0.661, 0.293, 0.8576], ["O", 0.6536, 0.0817, 0.7916], ["O", 0.0239, 0.7019, 0.9031], ["Ti", 0.2933, 0.598, 0.8807], ["Ga", 0.7045, 0.7759, 0.7771], ["Ga", 0.201, 0.0026, 0.7086], ["O", 0.4735, 0.4746, 0.962], ["O", 0.8275, 0.1758, 0.6793], ["O", 0.1466, 0.0514, 0.7992], ["O", 0.8658, 0.8578, 0.9072], ["N", 0.3152, 0.1698, 0.9599], ["Ti", 0.423, 0.5776, 0.8144], ["O", 0.5747, 0.1132, 0.9018], ["O", 0.6794, 0.8464, 0.961], ["O", 0.1157, 0.86, 0.8357], ["Ti", 0.6551, 0.4572, 0.7053], ["Ti", 0.3316, 0.3299, 0.7026], ["Ti", 0.3381, 0.3382, 0.9357], ["O", 0.2057, 0.1736, 0.735], ["O", 0.9507, 0.1951, 0.747], ["O", 0.4141, 0.7285, 0.7415], ["O", 0.9301, 0.32, 0.8506]]}, "definitions": "The barrier for holes is the channel's valence edge less the insulator's, and that for electrons is the insulator's conduction edge less the channel's. By our own rule, the glass's valence edge passes over one filled level for every 20 anions, which in oxides usually puts it 0.2 to 0.7 eV under the highest, and with nitrogen can put it further. Its conduction edge passes over up to as many empty levels that are spread over fewer than ten atoms.", "run_times": ["r²SCAN and HSE06 on the channel's crystal (8 atoms): 8 s on 16 vCPUs (Intel Xeon).", "melt, quench and vibrations of the glass with PET-MAD, 6 runs (112 atoms): 2,235 to 2,760 s each on 4 vCPUs (AMD EPYC).", "r²SCAN relaxation of the glass in the DFT code, 6 runs (112 atoms): 263 to 817 s each on 16 vCPUs (Intel Xeon).", "levels of the glass in the DFT code, once with HSE06 and twice with dielectric-dependent PBE0, 6 runs (112 atoms): 540 to 1,491 s each on 16 vCPUs (Intel Xeon).", "melt and quench of the insulator on the channel with PET-MAD, 10 runs (278 atoms): 1,010 to 2,592 s each on 16 vCPUs (AMD EPYC).", "r²SCAN relaxation of the stack in the DFT code, 10 runs (374 atoms): 169 to 728 s each on 16 vCPUs (Intel Xeon)."]}